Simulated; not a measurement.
{"formula": "Rh2O3", "space_group": "Pbca", "property": "spin–orbit splittings at the band edges", "method": {"name": "r²SCAN with spin–orbit coupling", "program": "dft", "known_error": "In our tests on 11 semiconductors with no atom heavier than tellurium, r²SCAN's split-off energies were typically 5% under the measured ones (in Carrier and Wei, arXiv:cond-mat/0403409), while its gaps are usually too narrow, and its spin splittings have had only one test against measurement (Sakano et al., arXiv:1205.3005)."}, "notes": ["The bands, and so the gap, were made self-consistent with spin–orbit coupling, with no atom moved.", "The crystal has an inversion, which with time reversal keeps every level twofold, so no band's spins are split.", "Coordinates of k are in the reciprocal axes of the conventional cell."], "caution": "The crystal's structure or ground state is in some doubt; see the notes after the results.", "values": {"r²SCAN_gap_without_the_coupling_eV": 0.94, "r²SCAN_gap_with_the_coupling_eV": 0.94, "valence_top_at": "near k = (0.13, 0, 0)", "conduction_bottom_at": "Γ", "valence_spin_splitting_meV": 0, "valence_spin_splitting_coefficient_α_eV_Å": 0, "conduction_spin_splitting_meV": 0, "conduction_spin_splitting_coefficient_α_eV_Å": 0}, "measured": ["Measured: band gap 1.2 eV (III)."], "structure": {"cell": {"a": 5.159, "b": 5.452, "c": 14.738}, "sites": [["Rh", "8c", 0.0008, 0.1795, 0.0758], ["Rh", "8c", 0.0008, 0.25, 0.8217], ["O", "8c", 0.1431, 0.1108, 0.2028], ["O", "8c", 0.1509, 0.6589, 0.5522], ["O", "8c", 0.1993, 0.533, 0.8756]], "relaxed_in": "r²SCAN", "starting_structure": "a calculated one from the Materials Project"}, "ground_state": {"method": "r²SCAN", "program": "dft", "energy_above_hull_meV_per_atom": 0, "magnetic_order": "none"}, "notes_on_the_results": {"notes": ["Without the coupling, neither edge is a threefold level that lies clear of the other bands, so no split-off energy is given.", "The remaining notes are on the crystal's structure and ground state.", "In our tests on compounds of Rh, Ir, Pd, Pt or Au with oxygen or a halogen, so narrow a gap in r²SCAN was typically 45 to 65% narrower than HSE06's, which may itself be too wide."]}, "run_times": {"this_property": ["r²SCAN+SOC single point with band energies (40 atoms, 40 k-points, with a search for the band edges over many further k-points): 37 s on 16 vCPUs (AMD EPYC)."]}}